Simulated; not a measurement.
{"title": "Diffusion of N through WSi₂, as an interstitial", "series": ["Light impurities in WSi₂, between the sites", "N in silicides, between the sites"], "method": "Plane-wave PAW DFT in VASP 6.6.1, in a neutral periodic cell of the ideal crystal, of fixed size, with no spin–orbit coupling. The supercells have no spin, though PBEsol tested the guest's main structures for a moment. The learned potentials PET-OMat-S 1.0 and PET-MAD-S 1.6 proposed structures and shaped the optimiser's steps, and give none of the values. r²SCAN relaxed them with quicker settings: a coarse 2×2×2 k-mesh, a smearing of 0.2 eV, a cutoff of 400 eV, and softer PAW datasets, some with fewer semicore shells. Those also gave the guest's force constants, by central differences with the host held still. Its final energies are single points at 500 eV, with the recommended or harder datasets, on a 4×4×4 mesh in the coarse mesh's density (Harris's energy), extrapolated from a smearing of 0.1 eV to none. For those each structure was given any symmetry that it had within 0.1 Å, and stretched to those datasets' lattice, which was relaxed at 800 eV. r²SCAN+rVV10, PBEsol and RPBE gave single points at those structures on the coarse mesh, stretched to each one's own lattice (for r²SCAN+rVV10 only to first order, by the pressure), and take r²SCAN's correction for the mesh and its force constants. Each relaxed its own gases and elements.", "search": "Between them the potentials found 15 forms and tried 132 paths. r²SCAN's runs on those that could matter numbered 16 for single points, 1 for relaxations and 6 for searches for saddles. Each new saddle that converged was followed down to its ends. Twenty random cases were searched again, harder and from another seed but with the same potentials. They gave no path that was over 0.02 eV (1%) lower. The guest may push out a host atom that stays near, but the crystal has no other defect. In a real film, grain boundaries are often much faster than the lattice.", "definitions": "A migration barrier is the highest saddle of the lowest path found on which the guest can travel without end in those directions, over its lowest form. Directions are on the conventional cell's three axes. The diffusivity is a lone interstitial's, from harmonic transition-state theory for each hop found, summed over the crystal's network of them. It counts only the guest's own vibrations, and leaves out the host's, tunnelling, recrossing, expansion, melting and changes of phase. The theory fails where a barrier is under a few kT, and an error of 0.1 eV is 0.75 decades at 400 °C. The activation energy and D₀ are those of the tangent to ln D against 1/kT. The permeability is the interstitials' steady flux times a film's thickness, with 1 bar of each named gas on one side and no guest on the other. It assumes a dilute solution, surfaces in equilibrium with the gases, and that no compound of the guest forms, so under a reactive gas it's only a coefficient, to be scaled down to the guest's real activity. A relaxation volume is the defect's swelling of the crystal at a fixed shape: the rise in the cell's pressure times its volume, over the bulk modulus for an even scaling of the perfect crystal. A free crystal's can differ much where the crystal is anisotropic or its atoms shift under pressure, and a small one even in sign. The strain energy is roughly what the even swelling would release, and hasn't been taken off.", "known_errors": "The main method was set against measurements of B, C, N or O in compounds: 1 of its activation energies was off by 8% (0.17 eV too high). That had too few cases for a verdict. Any other quantity here is unchecked. In tests, a still finer mesh moved barriers by up to 0.04 eV (3%) in eight cases, harder datasets at 600 eV by up to 0.01 eV (1%) in six, and a self-consistent density by as much in five. The fine mesh's own correction can be 0.2 eV (about 10%), so the path that the coarse one chose may not be quite the lowest. The cell's size wasn't tested. Relaxation volumes come from the coarse mesh, and were up to 12% off for five interstitials, and probably about 20% for copper's vacancy, though one doubtful test gave 50%. A hop that seemed to lie well under the highest had only one single point, which can miss its top.", "doubts": ["Some of these results are doubtful; see the notes after them."], "host": {"name": "WSi₂", "structure": "tetragonal MoSi₂ type", "space_group": "I4/mmm (139)", "r²SCAN lattice constants, Å": [3.213, 3.213, 7.805], "r²SCAN bulk modulus, under a uniform stretch with no relaxation, GPa": 238, "supercell": "192 sites, about 15 Å or more from their images", "formation energy, eV per atom": {"r²SCAN": -0.3, "r²SCAN+rVV10": -0.33, "PBEsol": -0.45, "RPBE": -0.31}, "r²SCAN mean Bader charges, e": {"W": 0.08, "Si": -0.04}}, "traps": "In r²SCAN, the Si vacancy binds this guest by 1.80 eV. In r²SCAN, the W vacancy binds this guest by 2.67 eV. Such traps lower the effective diffusivity, but not the steady permeation by interstitials.", "values": {"migration barrier within the (0 0 1) plane, eV": {"static": {"r²SCAN": 0.92, "r²SCAN+rVV10": 0.93, "PBEsol": 0.93, "RPBE": 0.86}, "with zero-point energies": {"r²SCAN": 0.89, "r²SCAN+rVV10": 0.9, "PBEsol": 0.9, "RPBE": 0.84}}, "migration barrier in all three dimensions, eV": {"static": {"r²SCAN": 1.56, "r²SCAN+rVV10": 1.56, "PBEsol": 1.69, "RPBE": 1.62}, "with zero-point energies": {"r²SCAN": 1.51, "r²SCAN+rVV10": 1.5, "PBEsol": 1.64, "RPBE": 1.57}}, "agreement": "r²SCAN, r²SCAN+rVV10, PBEsol and RPBE put the lowest static barrier from 0.86 to 0.93 eV, a spread of 8% of r²SCAN's value.", "diffusivity in the fastest direction": {"direction, in r²SCAN at 400 °C": "within the (0 0 1) plane", "log₁₀ D, with D in m²/s": {"100 °C": {"r²SCAN": -18.8, "r²SCAN+rVV10": -18.9, "PBEsol": -19.1, "RPBE": -18.1}, "400 °C": {"r²SCAN": -13.3, "r²SCAN+rVV10": -13.4, "PBEsol": -13.6, "RPBE": -13.0}, "800 °C": {"r²SCAN": -10.8, "r²SCAN+rVV10": -10.9, "PBEsol": -11.1, "RPBE": -10.7}}, "activation energy at 400 °C, eV": {"r²SCAN": 0.9, "r²SCAN+rVV10": 0.91, "PBEsol": 0.9, "RPBE": 0.83}, "log₁₀ D₀ at 400 °C, with D₀ in m²/s": {"r²SCAN": -6.5, "r²SCAN+rVV10": -6.5, "PBEsol": -6.9, "RPBE": -6.8}}, "diffusivity in the slowest direction": {"direction, in r²SCAN at 400 °C": "along [0 0 1]", "log₁₀ D, with D in m²/s": {"100 °C": {"r²SCAN": -25.6, "r²SCAN+rVV10": -25.6, "PBEsol": -27.5, "RPBE": -26.6}, "400 °C": {"r²SCAN": -16.3, "r²SCAN+rVV10": -16.3, "PBEsol": -17.4, "RPBE": -16.8}, "800 °C": {"r²SCAN": -12.0, "r²SCAN+rVV10": -12.0, "PBEsol": -12.6, "RPBE": -12.3}}, "activation energy at 400 °C, eV": {"r²SCAN": 1.55, "r²SCAN+rVV10": 1.55, "PBEsol": 1.69, "RPBE": 1.62}, "log₁₀ D₀ at 400 °C, with D₀ in m²/s": {"r²SCAN": -4.7, "r²SCAN+rVV10": -4.7, "PBEsol": -4.7, "RPBE": -4.7}}, "log₁₀ of the permeability in the fastest direction, in atoms m⁻¹ s⁻¹": {"under N₂": {"100 °C": {"r²SCAN": -38.1, "r²SCAN+rVV10": -36.9, "PBEsol": -31.6, "RPBE": -37.8}, "400 °C": {"r²SCAN": -13.2, "r²SCAN+rVV10": -12.5, "PBEsol": -9.8, "RPBE": -13.1}, "800 °C": {"r²SCAN": -1.6, "r²SCAN+rVV10": -1.2, "PBEsol": 0.4, "RPBE": -1.7}}, "under NH₃ and H₂": {"100 °C": {"r²SCAN": -41.4, "r²SCAN+rVV10": -40.3, "PBEsol": -38.2, "RPBE": -38.9}, "400 °C": {"r²SCAN": -12.5, "r²SCAN+rVV10": -11.8, "PBEsol": -10.9, "RPBE": -11.1}, "800 °C": {"r²SCAN": 1.1, "r²SCAN+rVV10": 1.5, "PBEsol": 2.0, "RPBE": 1.8}}}}, "the lowest form, in r²SCAN": {"form": "The guest lies 1.66 Å from the nearest site, which is one of Si.", "guest's nearest atoms' distances, Å": {"Si": [1.76, 1.76], "W": [2.05, 2.05]}, "guest's Bader charge, e": -2.13, "guest's Bader volume, Å³": 9.9, "quanta of the guest's vibrations, meV": [66, 85, 94], "relaxation volume, Å³": 10.5, "strain energy of the fixed cell, eV": 0.03, "atoms around the guest (x y z from it, Å)": "Si 1.68 0.00 0.52; Si -1.68 0.00 0.52; W 0.00 -1.81 -0.97; W 0.00 1.81 -0.97; Si 0.00 1.72 1.83; Si 0.00 -1.72 1.83; Si 1.57 0.00 -2.20; Si -1.57 0.00 -2.20; W 1.60 0.00 3.04; W -1.60 0.00 3.04"}, "the highest saddle for travel within the (0 0 1) plane, in r²SCAN": {"on a hop in which": "the guest moves 1.15 Å", "form": "The guest lies 1.43 Å from the nearest site, which is one of Si.", "guest's nearest atoms' distances, Å": {"Si": [1.74, 1.94], "W": [1.97, 1.97]}, "guest's Bader charge, e": -1.97, "guest's Bader volume, Å³": 9.8, "quanta of the guest's vibrations across the path, meV": [86, 102], "relaxation volume, Å³": 12.2, "strain energy of the fixed cell, eV": 0.04, "atoms around the guest (x y z from it, Å)": "Si 1.35 0.00 1.09; Si 1.12 0.00 -1.58; W -0.62 -1.84 -0.36; W -0.62 1.84 -0.36; Si -2.24 0.00 0.97; Si -2.17 0.00 -1.65; Si -0.56 1.68 2.30; Si -0.56 -1.68 2.30; W 2.70 -1.64 -0.32; W 2.70 1.64 -0.32; Si -0.58 -1.63 -2.92; Si -0.58 1.63 -2.92"}, "the highest saddle for travel in all three dimensions, in r²SCAN": {"on a hop in which": "the guest moves 1.81 Å", "form": "The guest lies 1.07 Å from the nearest site, which is one of Si.", "guest's nearest atoms' distances, Å": {"Si": [1.67, 1.93, 1.99]}, "guest's Bader charge, e": -2.08, "guest's Bader volume, Å³": 10.5, "quanta of the guest's vibrations across the path, meV": [42, 99], "relaxation volume, Å³": 8.9, "strain energy of the fixed cell, eV": 0.02, "atoms around the guest (x y z from it, Å)": "Si 1.63 0.08 -0.39; Si -0.72 -1.55 0.90; Si -0.72 1.65 0.86; W -0.64 -1.49 -1.71; W 1.02 0.05 2.17; Si -2.40 0.09 -0.46; W -0.69 1.69 -1.78; W -2.30 0.08 2.17; Si 0.97 0.10 -3.03; Si 2.64 -1.62 0.92; Si 2.63 1.77 0.92; Si 0.96 -3.13 -0.46; Si 0.94 3.27 -0.47"}, "path": {"about": "These hops can be repeated without end, with any steps between forms that differ by under 0.35 Å, which are taken to have no barrier and aren't listed. Energies here are r²SCAN's with the quicker settings, which can be 0.1 eV or more off, over form A, which is the lowest. A form with no energy wasn't fully relaxed in DFT, and its shape may be a learned potential's.", "forms": {"A": {"energy, eV": 0.0, "form": "The guest lies 1.66 Å from the nearest site, which is one of Si.", "guest's nearest atoms' distances, Å": {"Si": [1.76, 1.76], "W": [2.05, 2.05]}}, "B": {"energy, eV": null, "form": "The guest lies 1.53 Å from the nearest site, which is one of Si.", "guest's nearest atoms' distances, Å": {"Si": [1.75, 1.75], "W": [2.02, 2.02]}}, "C": {"energy, eV": null, "form": "The guest lies 1.43 Å from the nearest site, which is one of Si.", "guest's nearest atoms' distances, Å": {"Si": [1.73, 1.73], "W": [1.96]}}}, "hops": [{"from": "A", "to": "B", "in which": "the guest moves 1.15 Å", "top, eV": 0.93}, {"from": "B", "to": "C", "in which": "the guest moves 0.58 Å", "top, eV": 0.74}, {"from": "C", "to": "B", "in which": "the guest moves 0.58 Å", "top, eV": 0.74}, {"from": "B", "to": "A", "in which": "the guest moves 1.15 Å", "top, eV": 0.93}]}, "notes_on_the_results": {"doubts": ["Vacancies' energies converge slowly with the cell's size in MoSi₂ and WSi₂. "]}, "run_times": ["a perfect crystal, relaxed in r²SCAN in VASP, 4 runs (1 to 3 atoms): 74 to 657 s each on 32 vCPUs (AMD EPYC, Intel Xeon).", "a perfect crystal, relaxed in PBEsol in VASP, 3 runs (1 to 3 atoms): 35 to 256 s each on 32 vCPUs (AMD EPYC).", "a perfect crystal, relaxed in RPBE in VASP, 3 runs (1 to 3 atoms): 33 to 394 s each on 32 vCPUs (AMD EPYC, Intel Xeon).", "a perfect crystal, relaxed in r²SCAN+rVV10 in VASP, 3 runs (1 to 3 atoms): 73 to 430 s each on 32 vCPUs (AMD EPYC).", "a reference gas, relaxed in r²SCAN in VASP, with its vibrations, 3 runs (2 to 4 atoms): 197 to 542 s each on 16 vCPUs (AMD EPYC).", "a reference gas, relaxed in PBEsol in VASP, with its vibrations, 3 runs (2 to 4 atoms): 131 to 211 s each on 16 vCPUs (AMD EPYC).", "a reference gas, relaxed in RPBE in VASP, with its vibrations, 3 runs (2 to 4 atoms): 90 to 210 s each on 16 vCPUs (AMD EPYC).", "a reference gas, relaxed in r²SCAN+rVV10 in VASP, with its vibrations, 3 runs (2 to 4 atoms): 550 to 1,448 s each on 16 vCPUs (AMD EPYC).", "single points in r²SCAN and r²SCAN+rVV10 in VASP, with Bader charges by critic2, and r²SCAN's levels on the fine mesh, 6 runs (192 to 193 atoms): 6,488 to 13,689 s each on 32 vCPUs (AMD EPYC, Intel Xeon).", "a PBEsol single point in VASP, on the coarse mesh, 6 runs (192 to 193 atoms): 1,690 to 2,474 s each on 16 vCPUs (AMD EPYC, Intel Xeon).", "a RPBE single point in VASP, on the coarse mesh, 6 runs (192 to 193 atoms): 1,832 to 2,998 s each on 16 vCPUs (AMD EPYC, Intel Xeon).", "a search for forms and paths with the learned potential PET-OMat-S 1.0, which only proposes structures (193 atoms): 1,932 s on 8 vCPUs (Intel Xeon).", "a search for forms and paths with the learned potential PET-MAD-S 1.6, which only proposes structures (193 atoms): 2,793 s on 8 vCPUs (Intel Xeon).", "the choice of the next runs, with any further paths from the learned potential PET-OMat-S 1.0, 6 runs: 2 to 3 s each on 4 vCPUs (AMD EPYC, Intel Xeon).", "a r²SCAN single point in VASP, to screen a proposed structure, 16 runs (193 atoms): 1,064 to 3,952 s each on 16 vCPUs (AMD EPYC, Intel Xeon).", "a r²SCAN relaxation in VASP, with the guest's force constants (193 atoms): 9,880 s on 32 vCPUs (AMD EPYC).", "a r²SCAN search for a saddle in VASP, with the guest's force constants and a descent to its ends, 4 runs (193 atoms): 7,338 to 14,005 s each on 32 vCPUs (AMD EPYC, Intel Xeon).", "a r²SCAN search for a saddle in VASP, from an elastic band, with the guest's force constants and a descent to its ends, 2 runs (193 atoms): 45,805 to 52,424 s each on 32 vCPUs (AMD EPYC).", "PBEsol single points in VASP, with and without spin, 2 runs (193 atoms): 5,075 to 6,569 s each on 16 vCPUs (AMD EPYC)."]}